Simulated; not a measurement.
{"formula": "CuMnIn2Se4", "space_group": "I-42m", "property": "magnetic moments under pressure", "method": {"name": "r²SCAN+rVV10, from cells of slightly less and more volume with the shape and atoms relaxed, at 0 K", "program": "dft", "known_error": "In our tests of r²SCAN on three strongly magnetic metals, the net moment's fall with pressure was within 12% of the measured one in two of them, but three times too small in YFe₂, and in 29 crystals whose d ln m/d ln V was 1 or more, another meta-GGA found no magnetic order in half, and typically differed by a factor of two in the rest."}, "notes": ["The remaining notes are on the crystal's structure and ground state.", "Without a U, r²SCAN+rVV10 can turn an insulating sulfide or selenide with moments into a metal, as r²SCAN did GaV₄S₈ in our tests, though most such metals had no gap in HSE06 either.", "r²SCAN+rVV10 can give a metal moments that are too large, or that the real one lacks, and can choose the wrong order."], "caution": "Some of these results are doubtful; see the notes after them.", "values": {"log_moment_slope_with_log_volume": 0.19, "hydrostatic_bulk_modulus_GPa": 51.0}, "structure": {"cell": {"a": 5.998, "c": 11.625}, "sites": [["Cu", "2a", 0, 0, 0], ["Mn", "2b", 0, 0, 0.5], ["In", "4d", 0, 0.5, 0.25], ["Se", "8i", 0.2433, 0.2433, 0.1102]], "relaxed_in": "r²SCAN+rVV10", "starting_structure": "a calculated one from the Alexandria database"}, "ground_state": {"method": "r²SCAN+rVV10", "program": "dft", "energy_above_hull_meV_per_atom": 120, "magnetic_order": "ferromagnetic"}, "notes_on_the_results": {"notes": ["With 2% less and more volume (steps of 0.02 in ln V), and the shape and atoms relaxed, in the same magnetic order, the pressure changes by +1.04 and −0.99 GPa, which is a bulk modulus of 51.0 GPa. Each 1% of volume changes a by 0.29% and c by 0.43%.", "The integral of the spin density's size, which is 0.62 μB per atom, changes by −0.40% when squeezed and by +0.37% when stretched, so d ln m/d ln V is 0.19. The net moment changes by −0.052 and +0.030 μB per formula unit.", "Its elastic constants give a hydrostatic bulk modulus of 48.4 GPa instead, so the modulus and any slopes are rough."]}, "run_times": {"this_property": ["r²SCAN+rVV10 relaxation in a fixed cell, 5 runs (8 atoms, 432 k-points, spin-polarised): from 22 s (1 step) to 50 s (3 steps) on 16 vCPUs (Intel Xeon), summing to 3.1 min."]}}